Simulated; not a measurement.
{"formula": "Sc(H2PO4)3", "space_group": "R3c", "property": "electronic permittivity and Born charges", "method": {"name": "HSE06 perturbation theory, with the ions held, on the structure from r²SCAN", "program": "dft", "known_error": "In our tests of HSE06 on 19 crystals without moments, the electronic permittivity was typically 2% from the measured one, and at worst 35% too low, but no tested crystal was molecular or hydrogen-bonded."}, "notes": ["The indices and the reflectance, at normal incidence, hold well below the gap and above the vibrations, and the polarisability is by Clausius and Mossotti's relation. A single permittivity is a mean over directions, and the single index and the reflectance follow from the mean electronic permittivity. The principal indices are listed lowest first, and the birefringence is their spread.", "Tensors have x along a and y in the plane of a and b, and a Born tensor is that of the atom at its site's listed position, with a row for each direction of the field. An element's sites are numbered in the structure's order.", "The structure's stability wasn't tested in HSE06.", "The remaining notes are on the crystal's structure and ground state.", "The gap in r²SCAN is typically 20 to 30% too narrow, by our tests."], "values": {"electronic_permittivity": 2.26, "refractive_index": 1.5, "principal_refractive_indices": [1.493, 1.493, 1.523], "birefringence": 0.03, "reflectance_below_the_gap": 0.04, "electronic_polarisability_Å3_per_formula_unit": 18.3, "electronic_permittivity_tensor": [[2.23, 0, 0], [0, 2.23, 0], [0, 0, 2.32]], "born_charges_e": [{"site": "Sc", "mean": 4.13, "tensor": [[4.09, 0.36, 0], [-0.36, 4.09, 0], [0, 0, 4.22]]}, {"site": "H1", "mean": 0.62, "tensor": [[0.38, -0.05, -0.2], [-0.08, 0.33, 0.22], [-0.17, 0.02, 1.16]]}, {"site": "H2", "mean": 0.62, "tensor": [[0.87, 0.25, 0.37], [0.26, 0.58, 0.21], [0.18, 0.11, 0.41]]}, {"site": "P", "mean": 3.52, "tensor": [[3.37, 0.03, 0], [0.03, 3.61, 0.63], [0.06, 0.38, 3.59]]}, {"site": "O1", "mean": -1.33, "tensor": [[-0.85, 0.24, 0.11], [0.26, -1.8, -0.23], [0.09, -0.24, -1.33]]}, {"site": "O2", "mean": -1.75, "tensor": [[-1.39, 0.55, 0.53], [0.52, -1.96, -0.94], [0.53, -0.91, -1.9]]}, {"site": "O3", "mean": -1.73, "tensor": [[-1.35, -0.53, -0.53], [-0.5, -1.96, -0.96], [-0.52, -0.93, -1.87]]}, {"site": "O4", "mean": -1.34, "tensor": [[-1.71, -0.24, 0.33], [-0.25, -0.84, 0.03], [0.34, 0.05, -1.47]]}]}, "structure": {"cell": {"a": 8.3, "c": 26.02}, "sites": [["Sc", "6a", 0, 0, -0.0006], ["H", "18b", -0.0162, 0.4967, 0.019], ["H", "18b", 0.0526, 0.2615, 0.7622], ["P", "18b", 0.0105, 0.3314, 0.5836], ["O", "18b", 0.0327, 0.5022, 0.9498], ["O", "18b", 0.0541, 0.2285, 0.544], ["O", "18b", 0.1604, 0.4371, 0.622], ["O", "18b", 0.1798, 0.3813, 0.8889]], "relaxed_in": "r²SCAN", "starting_structure": "a calculated one from the Materials Project"}, "ground_state": {"method": "r²SCAN", "program": "dft", "energy_above_hull_meV_per_atom": 0, "magnetic_order": "none"}, "run_times": {"this_property": ["HSE06 single point (44 atoms, 9 k-points): 42 s on 16 vCPUs (Intel Xeon).", "HSE06 DFPT permittivity and Born charges with their ground state (44 atoms, 9 k-points, further k-points of its own for the field's response): 72 s on 32 vCPUs (Intel Xeon).", "Together these used 50 vCPU-minutes."]}}